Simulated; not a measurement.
{"formula": "C6H7BrClN", "space_group": "P-1", "property": "band gap", "method": {"name": "HSE06, without phonons or spin–orbit coupling, but for the values that name the coupling", "program": "dft", "known_error": "In our tests on crystals of molecules or rare-gas atoms, HSE06's gap was 2 to 4.6 eV narrower than our G₀W₀'s and 3.8 narrower than one measured band gap, though 0.3 above one edge of absorption."}, "notes": ["HSE06's band edges were sought on its k-mesh, at points where the ground state's bands lie at or near their edges, and where its own levels pointed to a narrower gap. So a place that symmetry doesn't fix is usually taken from those bands, and is only rough.", "Coordinates of k are in the reciprocal axes of the conventional cell."], "structure": {"cell": {"a": 4.353, "b": 6.266, "c": 13.672, "alpha": 91.09, "beta": 94.19, "gamma": 102.94}, "sites": [["C", "2i", 0.0115, 0.2701, 0.2999], ["C", "2i", 0.0199, 0.5688, 0.7656], ["C", "2i", 0.0837, 0.4182, 0.1413], ["C", "2i", 0.1477, 0.0982, 0.2756], ["C", "2i", 0.2147, 0.2442, 0.116], ["C", "2i", 0.2512, 0.0849, 0.1824], ["H", "2i", 0.0577, 0.5404, 0.0884], ["H", "2i", 0.0775, 0.296, 0.453], ["H", "2i", 0.1268, 0.4359, 0.7445], ["H", "2i", 0.1705, 0.974, 0.3282], ["H", "2i", 0.2196, 0.5958, 0.5951], ["H", "2i", 0.2576, 0.8701, 0.5897], ["H", "2i", 0.3581, 0.952, 0.162], ["N", "2i", 0.1051, 0.7224, 0.6032], ["Br", "2i", 0.415, 0.2603, 0.5819], ["Cl", "2i", 0.3296, 0.2235, -0.0018]], "relaxed_in": "r²SCAN+rVV10", "starting_structure": "a measured one from the Crystallography Open Database"}, "values": {"band_gap_eV": 4.75, "gap_type": "indirect", "valence_top_at": "zone-boundary point k = (0.5, 0, −0.5)", "conduction_bottom_at": "zone-boundary point k = (0, 0.5, 0)", "least_direct_gap_eV": 4.91, "least_direct_gap_at": "near k = (0.02, 0.36, 0.31)", "band_gap_with_spin_orbit_eV": 4.71}, "ground_state": {"method": "r²SCAN+rVV10", "program": "dft", "energy_above_hull_meV_per_atom": 166, "band_gap_eV": 3.98, "magnetic_order": "none"}, "notes_on_the_results": {"notes": ["The gap with spin–orbit coupling is HSE06's, less the 0.04 eV that the coupling takes from the gap in r²SCAN on this structure.", "The remaining notes are on the crystal's structure and ground state.", "Its volume ends 8% smaller than in the measured structure from which it began. The calculation leaves out thermal and zero-point expansion."]}, "run_times": {"this_property": ["HSE06 single point with band energies (32 atoms, 18 k-points, bands at 12 k-points): 22 s on 16 vCPUs (AMD EPYC).", "r²SCAN single point, 2 runs (32 atoms): 4 s (30 k-points) and 10 s (120 k-points) on 16 vCPUs (AMD EPYC).", "r²SCAN single point with band energies, 3 runs (32 atoms, 30 k-points): from 7 s (bands at 30 k-points) to 13 s (bands at 102 k-points) on 16 vCPUs, summing to 28 s.", "r²SCAN+SOC single point with band energies (32 atoms, 30 k-points, with a search for the band edges over many further k-points): 13 s on 16 vCPUs (AMD EPYC).", "Together these used 21 vCPU-minutes.", "Of these, the runs added for a study of the band edges with spin–orbit coupling (methods run: r²SCAN, r²SCAN+SOC) used 15 vCPU-minutes.", "A calculation may also rest on runs that weren't added for it."]}}